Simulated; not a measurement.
{"formula": "SrAuScS3", "space_group": "Pnma", "property": "electric field gradients and quadrupole couplings", "method": {"name": "r²SCAN", "program": "dft", "known_error": "These runs use's own PAW data, which differ from the ground state's."}, "notes": ["The gradients are for atoms at rest. Vzz is the tensor's principal value of largest size. A coupling is the size of eQVzz/h, for the isotope's tabulated quadrupole moment Q (Stone, IAEA, INDC(NDS)-0833, 2021). A site's number counts its element's sites in the structure's order.", "Spin–orbit coupling is left out, which can move the gradients at and beside Au. In our tests it moved some heavy elements' by next to nothing, and Bi's in Bi₂Se₃ by over half.", "The remaining notes are on the crystal's structure and ground state.", "The ground state's two gaps alone don't show whether spin–orbit coupling has inverted the bands."], "caution": "Some of these results are doubtful; see the notes after them.", "structure": {"cell": {"a": 13.314, "b": 3.891, "c": 10.046}, "sites": [["Sr", "4c", 0.2349, 0.25, 0.0572], ["Au", "4c", 0.0207, 0.25, 0.9], ["Sc", "4c", 0.0097, 0.25, 0.3314], ["S", "4c", 0.0967, 0.25, 0.5589], ["S", "4c", 0.3694, 0.25, 0.7502], ["S", "4c", 0.3669, 0.25, 0.3544]], "relaxed_in": "r²SCAN", "starting_structure": "a calculated one from the Open Quantum Materials Database"}, "values": {"sites": {"Sr": {"Vzz_1e21_V_per_m2": 3.2, "asymmetry": 0.22, "isotope": "87Sr", "quadrupole_coupling_size_MHz": 23.6, "highest_NQR_line_MHz": 3.92}, "Au": {"Vzz_1e21_V_per_m2": 23.3, "asymmetry": 0.1, "Vzz_axis": "at 71° to its shortest bond (to S)", "isotope": "197Au", "quadrupole_coupling_size_MHz": 308, "highest_NQR_line_MHz": 154}, "Sc": {"Vzz_1e21_V_per_m2": -1.4, "asymmetry": 0.83, "isotope": "45Sc", "quadrupole_coupling_size_MHz": 7.44, "highest_NQR_line_MHz": 1.48}, "S1": {"Vzz_1e21_V_per_m2": -1.67, "asymmetry": 0.62, "isotope": "33S", "quadrupole_coupling_size_MHz": 2.8, "highest_NQR_line_MHz": 1.49}, "S2": {"Vzz_1e21_V_per_m2": 7.61, "asymmetry": 0.2, "isotope": "33S", "quadrupole_coupling_size_MHz": 12.8, "highest_NQR_line_MHz": 6.43}, "S3": {"Vzz_1e21_V_per_m2": -7.92, "asymmetry": 0.78, "isotope": "33S", "quadrupole_coupling_size_MHz": 13.3, "highest_NQR_line_MHz": 7.28}}}, "ground_state": {"method": "r²SCAN", "program": "dft", "energy_above_hull_meV_per_atom": 105, "magnetic_order": "none"}, "notes_on_the_results": {"notes": ["Among the atoms of Au, Vzz lies along 2 different directions.", "By Löwdin's projections in the DFT code, Au's d orbitals hold 9.69 electrons, and dxy + dx²−y² − (dxz + dyz)/2 − dz² is −0.03, with z along the axis of Vzz. These counts move charge from anions to cations, so they compare only between sites with like neighbours, and to about 0.03 electron. A positive imbalance makes Vzz more positive, but uneven p orbitals, which aren't counted, often outweigh it.", "The gradient at Au is less sure than the known error says. Those of linear gold(I) were 11 to 38% too small, and those of square-planar gold(III) up to 1.9 mm/s off, most of all where the measured one is near zero.", "Where the asymmetry is near 1, Vzz's sign and axis say little.", "The remaining notes are on the crystal's structure and ground state.", "In r²SCAN, a gap as narrow as this crystal's is often half the real one, or less."]}, "run_times": {"this_property": ["r²SCAN single point with electric field gradients (24 atoms, 84 k-points): 52 s on 4 vCPUs (Intel Xeon).", "r²SCAN single point (24 atoms, 84 k-points): 27 s on 16 vCPUs (Intel Xeon).", "Together these used 11 vCPU-minutes."]}}